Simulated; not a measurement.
{"formula": "C6H10F6N2Si", "space_group": "P2/c", "property": "effective masses", "method": {"name": "r²SCAN+rVV10 without spin–orbit coupling or phonons, as the bare bands' conductivity masses, averaged over each edge's carriers at 300 K", "program": "The DFT code and BoltzTraP2 26.3.1"}, "notes": ["A carrier's mass is the harmonic mean over directions.", "The distance to the next band is the least at one k-point, among the states within 0.1 eV of the edge.", "Values are capped at 50 mₑ. A heavier mass is only rough, and the interpolation's noise can make it far too light.", "Coordinates of k are in the reciprocal axes of the conventional cell.", "The remaining notes are on the crystal's structure and ground state.", "In a crystal of molecules, the gap in r²SCAN+rVV10 was typically 35 to 45% narrower than by G₀W₀ in our tests."], "caution": "Some of these results are doubtful; see the notes after them.", "structure": {"cell": {"a": 5.456, "b": 11.012, "c": 9.225, "beta": 125.67}, "sites": [["N", "4g", 0.2011, 0.1621, 0.4454], ["H", "4g", 0.0424, 0.1303, 0.4643], ["H", "4g", 0.1666, 0.4219, 0.9143], ["H", "4g", 0.2482, 0.0943, 0.3873], ["H", "4g", 0.3373, 0.3817, 0.5793], ["H", "4g", 0.3968, 0.1796, 0.5695], ["Si", "2e", 0, 0.8639, 0.25], ["C", "4g", 0.0941, 0.4928, 0.3426], ["C", "4g", 0.0966, 0.2745, 0.3427], ["C", "4g", 0.1897, 0.3836, 0.435], ["F", "4g", 0.2044, 0.1344, 0.9759], ["F", "4g", 0.2296, 0.0261, 0.7602], ["F", "4g", 0.2322, 0.2423, 0.7598]], "relaxed_in": "r²SCAN+rVV10", "starting_structure": "a measured one from the Crystallography Open Database"}, "values": {"electron_mass_mₑ": 3.0, "electron_masses_by_direction_mₑ": {"at 6° from the normal to the ab plane": 1.6, "at 6° from a": 2.6, "along b": "over 50"}, "electron_density_of_states_mass_mₑ": 5.5, "effective_density_of_conduction_states_at_300_K_per_cm3": 3.2e+20, "conduction_bottom_at": "near k = (0.01, 0, 0.21)", "distance_to_the_next_conduction_band_eV": 0.1, "hole_mass_mₑ": 7.7, "hole_masses_by_direction_mₑ": {"at 2° from a": 3.7, "at 2° from the normal to the ab plane": 8.8, "along b": "over 50"}, "hole_density_of_states_mass_mₑ": 10, "effective_density_of_valence_states_at_300_K_per_cm3": 8e+20, "valence_top_at": "near k = (0.01, 0.48, −0.4)", "distance_to_the_next_valence_band_eV": 0.0}, "ground_state": {"method": "r²SCAN+rVV10", "program": "dft", "energy_above_hull_meV_per_atom": 125, "magnetic_order": "none"}, "notes_on_the_results": {"notes": ["Electrons, whose edge lies at a point near k = (0.01, 0, 0.21): 1.63 mₑ at 6° from the normal to the ab plane, 2.57 at 6° from a and 410 along b, with a harmonic mean of 2.98. Their density-of-states mass, with all bands and valleys, is 5.50 mₑ. At the edge's own wavevector, the next band lies 0.40 eV higher. Among the states within 0.1 eV of the edge, that vertical distance falls to about 0.10 eV.", "Holes, whose edge lies at a point near k = (0.01, 0.48, −0.4): 3.67 mₑ at 2° from a, 8.82 at 2° from the normal to the ab plane and 650 along b, with a harmonic mean of 7.74. Their density-of-states mass, with all bands and valleys, is 10.1 mₑ. At the edge's own wavevector, the next band lies 0.04 eV lower. Among the states within 0.1 eV of the edge, that vertical distance falls to zero."], "on_the_method": {"known_error": "We have no test on crystals of molecules or on bands as narrow as its holes', whose masses depend strongly on the functional, and whose real carriers often hop as small polarons."}}, "run_times": {"this_property": ["r²SCAN+rVV10 single point with band energies, 7 runs (50 atoms, 24 k-points): from 7 s (bands at 1 k-point) to 39 s (bands at 320 k-points) on 16 vCPUs (AMD EPYC), summing to 2.7 min.", "BoltzTraP2, band interpolation and Boltzmann transport (50 atoms, 8 bands, 654 irreducible k-points): 20 s on 4 vCPUs (AMD EPYC).", "Together these used 45 vCPU-minutes."]}}